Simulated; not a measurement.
{"formula": "Sr2BiGaSe5", "space_group": "Cmc2_1", "property": "Bader charges", "method": {"name": "r²SCAN+rVV10, with Bader's analysis of the density", "program": "our DFT code", "known_error": "In our tests on over 100 crystals, our DFT code's and VASP's mean charges of an element differed by 0.01 e in the median, and by about 0.3 e at most, in perchlorates, where our DFT code's match a calculation with all the electrons."}, "notes": ["Sites are numbered by element in the order of the structure's list, and are given only where an element's atoms differ by 0.05 e or more.", "A Bader charge is not an oxidation state: in a salt it's usually smaller, and in an alloy it also counts how the atoms share the space.", "Our own script averages the atoms' charges, and gives any maximum of the density on a bond between two like atoms of a non-metal or metalloid to those atoms.", "The values leave out spin–orbit coupling."], "caution": "The crystal's structure or ground state is in some doubt; see the notes after the results.", "values": {"mean_charges_e": {"Sr": 1.53, "Bi": 1.16, "Ga": 1.02, "Se": -1.05}, "charges_of_unlike_sites_e": {"Se1": -0.87, "Se2": -1.05, "Se3": -0.99, "Se4": -1.18, "Se5": -1.14}, "mean_basin_volumes_Å3": {"Sr": 19.4, "Bi": 23.4, "Ga": 14.4, "Se": 33.7}}, "structure": {"cell": {"a": 4.112, "b": 18.497, "c": 12.893}, "sites": [["Sr", "4a", 0, 0.1138, 0], ["Sr", "4a", 0, 0.1237, 0.3557], ["Bi", "4a", 0, 0.2059, 0.6526], ["Ga", "4a", 0, 0.4455, 0.2597], ["Se", "4a", 0, 0.0331, 0.6555], ["Se", "4a", 0, 0.2874, 0.9982], ["Se", "4a", 0, 0.3199, 0.319], ["Se", "4a", 0, 0.3537, 0.6763], ["Se", "4a", 0, 0.4941, 0.9209]], "relaxed_in": "r²SCAN+rVV10", "starting_structure": "a calculated one from the Alexandria database"}, "ground_state": {"method": "r²SCAN+rVV10", "program": "our DFT code", "energy_above_hull_meV_per_atom": 1, "magnetic_order": "none"}, "notes_on_the_results": {"notes": ["The remaining notes are on the crystal's structure and ground state.", "Spin–orbit coupling narrows the gap in r²SCAN+rVV10 little, if at all. In our tests on such compounds of Pb, Bi or Po, that gap was typically 20 to 30% narrower than HSE06's, which may itself be too wide."]}, "run_times": {"this_property": ["Our DFT code, r²SCAN+rVV10 single point with Bader charges (18 atoms, 80 k-points): 21 s on 16 vCPUs (AMD EPYC)."]}}